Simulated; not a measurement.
{"step": "CH3C(CH2)(CH3)NH2* → CH3C(CH)(CH3)NH2* + H*", "face": "W(110)", "about": "Part of a network of reactions for the thermal atomic layer deposition of W on itself. The slab was cut from the crystal at rev-vdW-DF2's lattice (a = 3.172 Å), and is 6.7 Å thick, with its lowest 50% of atoms held. In rev-vdW-DF2's tests of this slab with Cl, CO and an adatom, a finer k-mesh than the energies' moved an energy of adsorption by up to 0.04 eV (2.1%), a wider cell (where the site was the same) by 0.010 eV (0.5%), and more held layers by 0.02 eV (0.8%), where the percentages are of those energies' mean size.", "method": "Plane-wave PAW DFT in our DFT code. rev-vdW-DF2 made the structures and vibrations, from starts that learned potentials proposed, and r²SCAN+rVV10, optB88-vdW and RPBE are single points on those structures. optB88-vdW is close kin to rev-vdW-DF2, so their agreement shows little, and RPBE has no dispersion, so it binds large fragments too weakly. A star marks what is adsorbed. Each fragment is alone in its cell on a clean face, where a film that grows is crowded and rough. Energies are electronic, with no zero-point energy unless they say so. The slab is W64, with its lowest 32 atoms held, in a cell of 1.14 nm² by 25 Å, with a dipole correction. Its k-mesh is 3×3 for structures and 3×3 for energies, which are extrapolated from a Gaussian smearing of 0.2 eV. Each energy had a search for lower electronic states. rev-vdW-DF2's also tested for a magnet, and the other methods have spin only where it found one. Wavenumbers are with the slab held still, so by the reduced mass the stretch of a bond to one of its atoms is too low, by up to about half where that atom is much the lighter. Reactants and products are each at their lowest found, and apart, from runs that aren't among those timed here. Atoms count as bonded within 1.22 times the sum of their covalent radii plus 0.1 Å, and hollows of different stacking aren't told apart.", "search": "The learned potential PET-MAD began 18 scans and 40 guesses with the bonds half made, and refined the lowest, which it also tried at 24 other places. Another learned potential climbed from 32 copies of the lowest tops. DFT tried 3 of the lowest paths, and a lower one may exist. Moves between sites and conformers are taken to be faster than the step. One calculator jumped between all these structures, which is the likely cause of any warning on its trajectory's energy.", "known_errors": ["Against 15 barriers of small molecules on Ru, Rh, Ir and NiAl, derived from measurements (three are those of functionals that match molecular beams, one of them RPBE), the mean absolute error was 0.41 eV (46% of the mean size) in rev-vdW-DF2, 0.50 (55%) in r²SCAN+rVV10, 0.35 (39%) in optB88-vdW and 0.16 (18%) in RPBE. On average rev-vdW-DF2 put the 7 from the gas 0.56 eV (77%) too low, the 5 splittings on the surface 0.29 eV (31%) too low and the 3 recombinations 0.28 eV (22%) too high. In rev-vdW-DF2, 29 differences between them of over 0.2 eV (0.87 on average) were 58% off, and 86% had the right sign. So rev-vdW-DF2 missed our pass mark (0.2 eV and 25%, with differences under 50% off and 85% right in sign). RPBE met it. Trends between faces are barely tested. No measured case had a halogen, a precursor or a large ligand, or was on Mo or a silicide.", "A random 162 steps were searched again on PET-MAD alone, about three times as hard and from another seed. In rev-vdW-DF2 its top was over 0.1 eV lower (about 14% of a typical barrier) in 24, and that much higher in 11. Only 10 of the lower ones were converged saddles that lead to the products, and those were at most 0.5 eV lower.", "As a test of the program alone, VASP made r²SCAN+rVV10 single points on the same structures for 1099 steps of smaller fragments without spin. Its barriers differed from our DFT code's by a mean 0.004 eV (0.6% of their mean size), and by at most 0.03."], "outcome": "The top is a saddle that was converged on DFT's forces, with a negative curvature along its mode. DFT relaxations from its two sides gave the structures before and after it. Those could stop at 0.05 eV/Å, so either may be a shelf and no true minimum.", "top_above_the_reactants_eV": {"rev-vdW-DF2": 0.48, "r²SCAN+rVV10": 0.46, "optB88-vdW": 0.57, "RPBE": 0.61, "range": "0.15 eV, 28% of their mean size (0.11 eV without RPBE)"}, "reaction_energy_eV": {"rev-vdW-DF2": -0.73, "r²SCAN+rVV10": -0.89, "optB88-vdW": -0.65, "RPBE": -0.62, "range": "0.27 eV, 37% of their mean size (0.24 eV without RPBE)", "signs": "agree"}, "rates": {"about": "By transition-state theory, at kT/h over the highest in free energy of the top and the two sides, with no tunnelling, diffusion or count of equivalent paths. Where two fragments meet, a constant is per site, and is to be multiplied by both coverages. The adsorbate's atoms vibrate harmonically on a rigid slab, with imaginary modes and those under 50 cm⁻¹ raised to that, which understates the entropy of what is loosely bound.", "°C": [200, 300, 400], "forward": {"rev-vdW-DF2_zero_point_change_to_the_top_eV": -0.16, "rev-vdW-DF2_prefactor_over_the_top_at_300_°C_per_s": "7.6e+12", "log10_rate_constant_per_s": {"rev-vdW-DF2": [9.3, 10.0, 10.5], "r²SCAN+rVV10": [9.6, 10.2, 10.7], "optB88-vdW": [8.4, 9.2, 9.9], "RPBE": [8.0, 8.9, 9.6], "range": [1.6, 1.3, 1.1], "range_without_RPBE": [1.2, 1.0, 0.8]}}, "backward": {"rev-vdW-DF2_zero_point_change_to_the_top_eV": -0.01, "rev-vdW-DF2_prefactor_over_the_top_at_300_°C_per_s": "1.2e+13", "log10_rate_constant_per_s": {"rev-vdW-DF2": [0.2, 2.5, 4.1], "r²SCAN+rVV10": [-1.3, 1.3, 3.1], "optB88-vdW": [0.2, 2.5, 4.1], "RPBE": [0.1, 2.4, 4.0], "range": [1.5, 1.2, 1.0], "range_without_RPBE": [1.5, 1.2, 1.0]}}}, "in_rev-vdW-DF2": {"apart": {"CH3C(CH2)(CH3)NH2*": "C to 2 W; H to 1 W; N to 1 W", "CH3C(CH)(CH3)NH2*": "C to 3 W; H to 1 W; N to 1 W", "H*": "H to 3 W"}, "along_the_path": {"before": {"eV_against_the_top_on_the_structures_mesh": -0.18, "parting_C1–H2_Å": 1.18, "bonded": "C to 3 W; H to 1 W; N to 1 W"}, "top": {"eV_against_the_top_on_the_structures_mesh": 0.0, "parting_C1–H2_Å": 1.51, "bonded": "C to 3 W; H to 1 W (×2); N to 1 W"}, "after": {"eV_against_the_top_on_the_structures_mesh": -1.19, "parting_C1–H2_Å": 3.23, "bonded": "C to 3 W; H to 3 W; H to 1 W; N to 1 W"}}, "at_the_top": {"bonds_to_the_slab_Å": {"C1–W(s)": [2.28, 2.33, 2.35], "H2–W(s)": [1.79], "H3–W(s)": [2.11], "N13–W(s)": [2.28]}, "own_bonds_Å": {"C1–H3": 1.15, "C1–C4": 1.55, "C4–C5": 1.54, "C4–C9": 1.53, "C4–N13": 1.52}, "bader_charge_e": -0.69, "bader_charges_e": {"C1": -0.61, "C4": 0.32, "C5": 0.01, "C9": 0.0, "N13": -1.03}, "work_function_eV": {"clean": 5.02, "with_it": 3.9}, "d_band_centre_of_the_bonded_atoms_when_clean_eV": 0.0, "largest_move_of_a_slab_atom_Å": 0.16, "wavenumbers_cm-1": "975i 71 105 116 171 237 246 263 315 349 397 417 465 526 542 580 750 860 905 922 955 984 1024 1046 1123 1173 1260 1277 1348 1369 1420 1424 1443 1447 1556 1790 2401 2910 2932 2976 3003 3010 3015 3318 3389", "structure_Å": "C1 0.00 0.00 1.59; H2 0.80 1.27 1.68; H3 -0.89 0.59 2.02; C4 0.61 -0.71 2.83; C5 0.97 0.30 3.93; H6 1.41 -0.22 4.80; H7 0.07 0.83 4.27; H8 1.69 1.04 3.57; C9 -0.35 -1.76 3.41; H10 -0.52 -2.59 2.69; H11 -1.32 -1.31 3.63; H12 0.06 -2.18 4.34; N13 1.88 -1.40 2.37; H14 2.69 -0.85 2.68; H15 1.96 -2.32 2.82; W(s) -0.49 -1.64 0.01; W(s) -1.49 0.94 0.03; W(s) 1.35 0.93 0.01; W(s) 2.30 -1.71 0.15"}}, "run_times": ["a search for a fragment's poses with the learned potential PET-MAD (79 atoms): 368 s on 16 vCPUs (Intel Xeon).", "a search for a step's saddles with the learned potential PET-MAD (79 atoms): 312 s on 16 vCPUs (AMD EPYC).", "rev-vdW-DF2 search for a saddle and its ends in our DFT code, with the learned potential PET-MAD choosing the steps (79 atoms): 2,665 s on 16 vCPUs (Intel Xeon).", "rev-vdW-DF2 relaxation of a slab in our DFT code (64 atoms): 78 s on 16 vCPUs (Intel Xeon).", "rev-vdW-DF2 single point on a slab in our DFT code, with a search for lower electronic states, 3 runs (64 to 79 atoms): 122 to 322 s each on 16 vCPUs (AMD EPYC, Intel Xeon).", "r²SCAN+rVV10 single point on a slab in our DFT code, with a search for lower electronic states, 2 runs (64 to 79 atoms): 151 to 194 s each on 16 vCPUs (AMD EPYC).", "optB88-vdW single point on a slab in our DFT code, with a search for lower electronic states, 2 runs (64 to 79 atoms): 45 to 151 s each on 16 vCPUs (AMD EPYC, Intel Xeon).", "RPBE single point on a slab in our DFT code, with a search for lower electronic states, 2 runs (64 to 79 atoms): 29 to 50 s each on 16 vCPUs (AMD EPYC).", "searches for saddles and their ends with a learned potential, and not DFT (79 atoms): 20 s on one shared H100.", "rev-vdW-DF2 force constants of an adsorbate by finite differences in our DFT code, 3 runs (79 atoms): 1,125 to 5,754 s each on 16 vCPUs (AMD EPYC, Intel Xeon)."]}